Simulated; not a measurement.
{"formula": "C10H18O5", "space_group": "C2", "property": "Bader charges", "method": {"name": "r²SCAN+rVV10, with Bader's analysis of the density", "program": "our DFT code", "known_error": "In our tests on over 100 crystals, our DFT code's and VASP's mean charges of an element differed by 0.01 e in the median, and by about 0.3 e at most, in perchlorates, where our DFT code's match a calculation with all the electrons."}, "notes": ["Sites are numbered by element in the order of the structure's list, and are given only where an element's atoms differ by 0.05 e or more.", "A Bader charge is not an oxidation state: in a salt it's usually smaller, and in an alloy it also counts how the atoms share the space.", "Our own script averages the atoms' charges, and gives any maximum of the density on a bond between two like atoms of a non-metal or metalloid to those atoms.", "The remaining notes are on the crystal's structure and ground state.", "In a crystal of molecules, the gap in r²SCAN+rVV10 was typically 35 to 45% narrower than by G₀W₀ in our tests."], "structure": {"cell": {"a": 8.691, "b": 6.716, "c": 17.679, "beta": 90.71}, "sites": [["C", "4c", 0.05, 0, 0.1639], ["C", "4c", 0.1164, 0.502, 0.6842], ["C", "4c", 0.1425, 0.5074, 0.1271], ["C", "4c", 0.1456, 0.4162, 0.6061], ["C", "4c", 0.159, 0.2848, 0.1204], ["C", "4c", 0.2138, 0.0162, 0.1973], ["C", "4c", 0.2133, 0.2172, 0.0429], ["C", "4c", 0.2219, 0.0048, 0.2826], ["C", "4c", 0.206, 0.0511, 0.6358], ["C", "4c", 0.2301, 0.7592, 0.3765], ["H", "4c", 0.0355, 0.9556, 0.7949], ["H", "4c", 0.0449, 0.8944, 0.1168], ["H", "4c", 0.0458, 0.4003, 0.7176], ["H", "4c", 0.052, 0.5574, 0.0882], ["H", "4c", 0.0439, 0.348, 0.5793], ["H", "4c", 0.0605, 0.6469, 0.6825], ["H", "4c", 0.1108, 0.5479, 0.1846], ["H", "4c", 0.1098, 0.0577, 0.6754], ["H", "4c", 0.1337, 0.2636, -0.0019], ["H", "4c", 0.1437, 0.7562, 0.4214], ["H", "4c", 0.1552, 0.1293, 0.306], ["H", "4c", 0.1621, 0.823, 0.5683], ["H", "4c", 0.1735, 0.7806, 0.9681], ["H", "4c", 0.2037, 0.4594, 0.3381], ["H", "4c", 0.2239, 0.0556, 0.0412], ["H", "4c", 0.2092, 0.4043, 0.8269], ["H", "4c", 0.2498, 0.5816, 0.1128], ["H", "4c", 0.248, 0.0274, 0.4852], ["O", "4c", 0.0152, 0.1965, 0.1385], ["O", "4c", 0.1569, 0.8202, 0.3068], ["O", "4c", 0.1558, 0.9693, 0.5656], ["O", "4c", 0.2023, 0.5757, 0.5613], ["O", "4c", 0.2373, 0.7126, 0.8229]], "relaxed_in": "r²SCAN+rVV10", "starting_structure": "a measured one from the Crystallography Open Database"}, "values": {"mean_charges_e": {"C": 0.39, "H": 0.1, "O": -1.15}, "charges_of_unlike_sites_e": {"C1": 0.47, "C2": -0.01, "C3": -0.02, "C4": 0.52, "C5": 1.0, "C6": 0.49, "C7": -0.03, "C8": 0.51, "C9": 0.52, "C10": 0.48, "H1": 0.08, "H2": 0.01, "H3": 0.02, "H4": 0.01, "H5": 0.03, "H6": 0.08, "H7": 0.05, "H8": 0.02, "H9": 0.03, "H10": 0.04, "H11": 0.01, "H12": 0.64, "H13": 0.01, "H14": 0.03, "H15": 0.02, "H16": 0.05, "H17": 0.04, "H18": 0.64, "O1": -1.11, "O2": -1.1, "O3": -1.2, "O4": -1.21, "O5": -1.1}, "mean_basin_volumes_Å3": {"C": 7.2, "H": 6.1, "O": 15.0}}, "ground_state": {"method": "r²SCAN+rVV10", "program": "our DFT code", "energy_above_hull_meV_per_atom": 179, "magnetic_order": "none"}, "notes_on_the_results": {"notes": ["The remaining notes are on the crystal's structure and ground state.", "Its volume ends 6% smaller than in the measured structure from which it began. The calculation leaves out thermal and zero-point expansion."]}, "run_times": {"this_property": ["Our DFT code, r²SCAN+rVV10 single point with Bader charges (66 atoms, 100 k-points): 30 s on 16 vCPUs (AMD EPYC)."]}}